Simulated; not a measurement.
{"series": "Sb in place of Si at the grain boundaries of NiSi (MnP type)", "what_changes": "the boundary", "about": "These values are gathered from the members' own records, and the series may have further members that aren't given here. A pair of members is compared in the methods that have both. The methods disagree on it if two put it in opposite orders, each by more than any stated margin, and it's otherwise too close to tell if one is within that margin. Signs are counted likewise. A percentage is null where the mean size is within the margin. Agreement between methods doesn't show that they're right.", "quantities": [{"quantity": "segregation energy, in eV: the guest's lowest form at the boundary less its lowest in the bulk, so negative where it's bound", "methods_and_checks": ["r²SCAN relaxations, from a learned potential's search, with the other methods as single points on those structures, scaled to their own lattices. They're at 0 K, with one guest in a small periodic cell. A guest is kept to its named sort of site, in the bulk too, though it may prefer another. In our tests on 6 cases in conducting compounds, twice the area moved the lowest segregation energy by 0.03 eV on average (3% of the mean size, and at most 0.05 eV), and the change in the work of separation by 0.02 eV on average (2% of the mean size, and at most 0.03 eV). Harder searches on other potentials found a form over 0.05 eV lower, in the bulk or at the boundary, in 1 of 20 random cases, and on the faces in 1 of 20. The wider cells were of NiAl, RuAl and TiN, the searches were in those, ZrN and TaN, and neither had a silicide or an antisite. Too few measurements could be compared to pass or fail our segregation energies in conducting compounds. Against the only one, a loosely measured free energy in NiAl, r²SCAN bound the guest too strongly, by 438% of the measured size."], "members": [{"member": "(011) twin boundary", "r²SCAN": -0.24, "PBEsol": -0.21, "RPBE": -0.21}, {"member": "(101) twin boundary", "note": "A form that counts at the boundary moves three or more of the host's atoms by over 0.6 Å in this narrow cell, so its energy may depend on the coverage. ", "r²SCAN": -0.77, "PBEsol": -0.73, "RPBE": -0.69}, {"member": "(110) twin boundary", "r²SCAN": -0.21, "PBEsol": -0.19, "RPBE": -0.19}, {"member": "(111) twin boundary", "r²SCAN": -0.52, "PBEsol": -0.49, "RPBE": -0.45}], "agreement": {"margin": 0.05, "all methods": {"on_each_member's_sign": {"agree": 4, "disagree": 0}, "on_each_pair's_order": {"agree": 5, "disagree": 0, "too_close_to_tell": 1}}, "PBEsol against r²SCAN": {"on_each_member's_sign": {"agree": 4, "disagree": 0}, "on_each_pair's_order": {"agree": 5, "disagree": 0, "too_close_to_tell": 1}, "mean_difference": 0.03, "mean_absolute_difference_as_percent_of_the_mean_size": 6.9, "mean_absolute_difference_in_changes_between_members_as_percent_of_their_mean_size": 3.1}, "RPBE against r²SCAN": {"on_each_member's_sign": {"agree": 4, "disagree": 0}, "on_each_pair's_order": {"agree": 5, "disagree": 0, "too_close_to_tell": 1}, "mean_difference": 0.05, "mean_absolute_difference_as_percent_of_the_mean_size": 11.5, "mean_absolute_difference_in_changes_between_members_as_percent_of_their_mean_size": 11.2}}}, {"quantity": "change in the ideal work of separation, in eV for each guest, when the boundary is parted into two free faces, with the guest in its lowest form on or just under either face", "methods_and_checks": ["r²SCAN relaxations, from a learned potential's search, with the other methods as single points on those structures, scaled to their own lattices. They're at 0 K, with one guest in a small periodic cell. A guest is kept to its named sort of site, in the bulk too, though it may prefer another. In our tests on 6 cases in conducting compounds, twice the area moved the lowest segregation energy by 0.03 eV on average (3% of the mean size, and at most 0.05 eV), and the change in the work of separation by 0.02 eV on average (2% of the mean size, and at most 0.03 eV). Harder searches on other potentials found a form over 0.05 eV lower, in the bulk or at the boundary, in 1 of 20 random cases, and on the faces in 1 of 20. The wider cells were of NiAl, RuAl and TiN, the searches were in those, ZrN and TaN, and neither had a silicide or an antisite. Too few measurements could be compared to pass or fail our changes to cohesion in conducting compounds. r²SCAN had the right sign for 0 of 2 guests that mechanical tests find to strengthen NiAl's boundaries, or for 2 of 2 with the guest left where the cut finds it. No other compound was checked."], "members": [{"member": "(011) twin boundary", "r²SCAN": -2.16, "PBEsol": -2.05, "RPBE": -1.97}, {"member": "(101) twin boundary", "note": "A form that counts at the boundary moves three or more of the host's atoms by over 0.6 Å in this narrow cell, so its energy may depend on the coverage. So its faces are metastable, and the value of a guest that disturbs them is unsure by up to about 1.3 eV.", "r²SCAN": -1.48, "PBEsol": -1.32, "RPBE": -1.37}, {"member": "(110) twin boundary", "note": "A form that counts on the faces moves three or more of the host's atoms by over 0.6 Å in this narrow cell, so its energy may depend on the coverage. So its faces are metastable, and the value of a guest that disturbs them is unsure by up to about 0.3 eV.", "r²SCAN": -2.1, "PBEsol": -2.01, "RPBE": -1.92}, {"member": "(111) twin boundary", "r²SCAN": -1.87, "PBEsol": -1.77, "RPBE": -1.73}], "agreement": {"margin": 0.05, "all methods": {"on_each_member's_sign": {"agree": 4, "disagree": 0}, "on_each_pair's_order": {"agree": 5, "disagree": 0, "too_close_to_tell": 1}}, "PBEsol against r²SCAN": {"on_each_member's_sign": {"agree": 4, "disagree": 0}, "on_each_pair's_order": {"agree": 5, "disagree": 0, "too_close_to_tell": 1}, "mean_difference": 0.115, "mean_absolute_difference_as_percent_of_the_mean_size": 6.0, "mean_absolute_difference_in_changes_between_members_as_percent_of_their_mean_size": 9.7}, "RPBE against r²SCAN": {"on_each_member's_sign": {"agree": 4, "disagree": 0}, "on_each_pair's_order": {"agree": 5, "disagree": 0, "too_close_to_tell": 1}, "mean_difference": 0.155, "mean_absolute_difference_as_percent_of_the_mean_size": 8.1, "mean_absolute_difference_in_changes_between_members_as_percent_of_their_mean_size": 12.3}}}]}